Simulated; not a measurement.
{"formula": "Ca3Zn2In", "space_group": "Cmmm", "property": "Bader charges", "method": {"name": "r²SCAN, with Bader's analysis of the density", "program": "our DFT code", "known_error": "In our tests on over 100 crystals, our DFT code's and VASP's mean charges of an element differed by 0.01 e in the median, and by about 0.3 e at most, in perchlorates, where our DFT code's match a calculation with all the electrons."}, "notes": ["A Bader charge is not an oxidation state: in a salt it's usually smaller, and in an alloy it also counts how the atoms share the space.", "Our own script averages the atoms' charges, and gives any maximum of the density on a bond between two like atoms of a non-metal or metalloid to those atoms.", "Electrons between the atoms, as in an electride, count as an atom's unless the density has a maximum there."], "structure": {"cell": {"a": 5.264, "b": 15.77, "c": 3.726}, "sites": [["Ca", "2a", 0, 0, 0], ["Ca", "4i", 0, 0.3276, 0], ["Zn", "4j", 0, 0.1626, 0.5], ["In", "2c", 0.5, 0, 0.5]], "relaxed_in": "r²SCAN", "starting_structure": "a calculated one from the Alexandria database"}, "values": {"mean_charges_e": {"Ca": 1.3, "Zn": -1.24, "In": -1.41}, "mean_basin_volumes_Å3": {"Ca": 15.5, "Zn": 34.1, "In": 40.0}}, "ground_state": {"method": "r²SCAN", "program": "our DFT code", "energy_above_hull_meV_per_atom": 45, "magnetic_order": "none"}, "run_times": {"this_property": ["Our DFT code, r²SCAN single point with Bader charges (6 atoms, 560 k-points): 19 s on 4 vCPUs (AMD EPYC)."]}}